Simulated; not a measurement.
{"property": "hyperfine couplings of a paramagnetic defect, as ESR and ENDOR would see them", "host": "rock-salt MgO", "formula": "MgO", "defect": "Al on a site of Mg next to Sc on a site of Mg", "symbol": "Al_Mg–Sc_Mg", "charge": 1, "spin_S": "1/2", "method": "Every coupling is calculated by DFT, and not measured, in the plane-wave PAW program VASP 6.6.1 (a patched build), with the tensors as in Szász, Hornos, Marsman and Gali (Phys. Rev. B 88, 075202). Each is under its method's name: the screened hybrid HSE06; DD-PBE0, an unscreened hybrid with a share of 1/ε∞ = 0.333 of exact exchange (with ε∞ from r²SCAN in our DFT code); the meta-GGA r²SCAN; or the GGA PBEsol. With less exact exchange a trapped carrier tends to spread further. The cell has 160 sites, on r²SCAN's lattice from our DFT code, with the Γ point alone, a cutoff of 405 eV and the PAW files Al_GW, Mg_pv, O and Sc_sv. The starting structure and the spin came from an earlier search over sites, shapes and spins, in r²SCAN and HSE06 in our DFT code. HSE06 relaxed it at that spin, aiming at forces under 0.05 eV/Å. Each method was then made self-consistent at that one structure and spin, from HSE06's orbitals. The contact term includes VASP's perturbative term for the core's polarisation at O and Sc, which VASP finds with a GGA's potential in every method. It leaves out the frozen core's polarisation at Al and Mg. The calculation is scalar-relativistic, with no spin–orbit coupling, and so has no g shift and no orbital term. It has no vibrations either. Nuclear spins, moments and abundances are from EasySpin's table, after Stone (IAEA INDC(NDS)-0658 and 0650).", "lab_check": "Couplings of a host's own d metal, or of a guest like it, with spin in its d shell are hardly checked, and may be as poor as those of other transition metals. For transition-metal guests' own nuclei, the method missed its check against 28 measured couplings: HSE06's median error in a coupling's size was 39%, with 8 within 30%. DD-PBE0's was 39%, r²SCAN's 51% and PBEsol's 48%. Even the 16 d³ and d⁵ ions of V to Fe, which have little orbital moment, were all too small in size in HSE06, by 30 to 57%. The 5 d⁷ and d⁸ ions of Co, Ni and Cu, whose orbital term is left out, were all too large, by 15 to 216%. For nuclei other than transition-metal guests' own, the method passed its check against 73 measured couplings of 45 centres: HSE06's median error in a coupling's size was 7%, with 65 within 30%. DD-PBE0's was 7%, r²SCAN's 10% and PBEsol's 19%. HSE06's median error in 16 measured quadrupole couplings' sizes was 8%, and 58 of 71 centres had the point group of their source's model. Signs weren't checked, and many of the measured values were read from abstracts or from others' tables. Another 8 measured centres have no finished calculation.", "known_error": "In tests in HSE06 on a few centres, the largest coupling of the atom with the most spin changed by up to 7% in a cell twice as large (5 centres, in SiC, AlN, Si₃N₄ and HfO₂), by up to 3% with a higher cutoff and finer grids (9 centres), and by under 1% when relaxed further (10). In the first two of those tests, weaker couplings changed by up to 11% and 6%. All of those were at the Γ point. For five more centres in smaller cells of InGaZnO₄, In₂O₃ and ZnO, three of them at a mean-value point, the higher cutoff and finer grids changed none by over 4%. In narrower gaps the spin reaches further, and the errors are larger: for Se⁺ in Si, in PBEsol, 512 sites on a mesh changed the nearest Si's coupling by about 20%, and a weaker one by over a factor of two. Each PAW file was tested on a few small radicals or free ions, against all-electron X2C in PySCF in the same functional, with the coupling's operator by our own code. Each isotope below has VASP's error in a for the worst test with s-like spin, and for the worst with pure p or d spin, whose a comes from polarisation alone, where there was such a test. Those errors are percentages of the all-electron HSE06 value, and a positive one lies on the side away from zero. With p or d spin, much of r²SCAN's and PBEsol's difference from HSE06 in a is this error in the core's treatment, so b and the atoms' spins compare the functionals more fairly. The field gradients weren't tested in that way. Quadrupole couplings of B, Zn, Ga, Ge and In may be somewhat off. Searching 61 defects again, with three times the random moves, found a lower state at 7 of their 183 stable charges (4%).", "definitions": "Couplings are for H = S·A·I, with the state's whole spin S, and include the sign of the isotope's magnetic moment. The isotropic part a is the contact term. The axial part b is half of the dipolar principal value of largest size, so an axial tensor has a + 2b along its axis and a − b across it. At g = 2, 28.0 MHz splits a line by 1 mT. Vzz is the electric field gradient's principal value of largest size, and η is |Vxx − Vyy|/|Vzz|. In the methods other than HSE06, b and Vzz are from the principal values whose axes lie nearest to HSE06's. An atom's spin is the net spin, in electrons, of all the space that is nearer to it than to any other atom, so a vacancy's is shared among its neighbours. The parts by angular momentum are those within its PAW sphere, which misses much of a diffuse orbital and can take in some of a neighbour's. Places are in Å from the defect's middle. They and the axes are in the Cartesian frame of the primitive cell below. A small v is a vacancy.", "notes": ["Spin lies in the d shell of Sc. Except in high-spin d⁵ and octahedral d³, the missing orbital term can change its couplings by up to a factor of three, or even their sign.", "The quadrupole coupling of Al may be somewhat too small, through its PAW file."], "structure_in_HSE06": {"in_words": "One Al lies on a 6-fold site of Mg, with 6 O at 1.93 to 1.99 Å. One Sc lies on a 6-fold site of Mg, with 6 O at 2.13 to 2.20 Å. Those two atoms are 3.02 Å apart.", "atoms_as_element_x_y_z_spin": ["Al -1.07 0.00 1.07 0.01", "Sc 1.07 0.00 -1.07 0.68", "O -1.12 0.00 -0.86 0.03", "O 0.86 0.00 1.12 0.03", "O -3.03 0.00 1.06 0.00", "O -1.06 0.00 3.03 0.00", "O -1.04 -1.98 1.04 0.00", "O -1.04 1.99 1.04 0.00", "O 1.07 -2.13 -1.06 0.00", "O 1.07 2.13 -1.06 0.00", "O 3.27 0.00 -1.10 0.04", "O 1.11 0.00 -3.27 0.04"]}, "spin_on_all_atoms_by_element": {"HSE06": {"Al": 0.01, "Mg": 0.1, "O": 0.2, "Sc": 0.68}, "DD-PBE0": {"Al": 0.01, "Mg": 0.08, "O": 0.19, "Sc": 0.72}, "r²SCAN": {"Al": 0.01, "Mg": 0.15, "O": 0.23, "Sc": 0.6}, "PBEsol": {"Al": 0.01, "Mg": 0.29, "O": 0.3, "Sc": 0.4}}, "isotopes": {"⁴⁵Sc": {"I": "7/2", "γ/2π_MHz/T": 10.359, "Q_barn": -0.22, "natural_abundance_percent": 100.0, "tests_on_radicals": {"with pure d spin": {"all_electron_a_in_HSE06_MHz": -230, "VASP's_error_percent": {"HSE06": 3, "r²SCAN": -24, "PBEsol": 4}}, "with s-like spin": {"all_electron_a_in_HSE06_MHz": 1569, "VASP's_error_percent": {"HSE06": -4, "r²SCAN": 1, "PBEsol": -4}}, "VASP's_error_in_b_in_HSE06_percent": 13}}, "²⁷Al": {"I": "5/2", "γ/2π_MHz/T": 11.103, "Q_barn": 0.1466, "natural_abundance_percent": 100.0, "tests_on_radicals": {"with s-like spin": {"all_electron_a_in_HSE06_MHz": 640, "VASP's_error_percent": {"HSE06": -1, "r²SCAN": -5, "PBEsol": 0}}, "with pure p spin": {"all_electron_a_in_HSE06_MHz": -118, "VASP's_error_percent": {"HSE06": 4, "r²SCAN": 11, "PBEsol": -4}}, "VASP's_error_in_b_in_HSE06_percent": 0}}, "¹⁷O": {"I": "5/2", "γ/2π_MHz/T": -5.774, "Q_barn": -0.0256, "natural_abundance_percent": 0.038, "tests_on_radicals": {"with s-like spin": {"all_electron_a_in_HSE06_MHz": -275, "VASP's_error_percent": {"HSE06": 3, "r²SCAN": 15, "PBEsol": 6}}, "with pure p spin": {"all_electron_a_in_HSE06_MHz": -58.8, "VASP's_error_percent": {"HSE06": 5, "r²SCAN": 69, "PBEsol": 19}}, "VASP's_error_in_b_in_HSE06_percent": 2}}, "²⁵Mg": {"I": "5/2", "γ/2π_MHz/T": -2.608, "Q_barn": 0.199, "natural_abundance_percent": 10.0, "tests_on_radicals": {"with s-like spin": {"all_electron_a_in_HSE06_MHz": -177, "VASP's_error_percent": {"HSE06": 0, "r²SCAN": -6, "PBEsol": 0}}, "VASP's_error_in_b_in_HSE06_percent": 1}}}, "about_the_shells": "No symmetry was imposed on the runs. The approximate point group has those of the crystal's operations that keep the nearby atoms within 0.07 Å (0.2 Å in a flexible network, if its bonds match), and the main spins and their couplings within 15%, in HSE06 or on a mesh if one was run. Spins and tensors are averaged over it, since the supercell and its k-point often have less symmetry than the defect. Where they split like nuclei by more than that, the group found is too low. A shell is the nuclei of one element that lie about as far from the defect's middle and whose principal values match within about 5% of the largest, by symmetry or by chance. Its values are their mean, and its place, neighbours and axis are those of one of them. Only the defect's own atoms, those with the most spin and the most strongly coupled are given, and none that lies nearly as close to the defect's image in the next cell. The values are for one frozen structure, whose spin can be gathered on fewer atoms than ESR finds. A real centre that hops or tunnels between like distortions shows their average, and one on another of the host's sites may differ.", "approximate_point_group": "C2v", "shells": [{"nucleus": "⁴⁵Sc", "count": 1, "role": "the defect's own and the one with the most spin in HSE06", "place_Å": "1.07 0.00 -1.07", "neighbours": "6 O at 2.13 to 2.20 Å", "spin_on_each_atom": {"HSE06": 0.684, "DD-PBE0": 0.72, "r²SCAN": 0.601, "PBEsol": 0.403}, "spin_in_its_sphere_in_HSE06": {"s": 0.011, "p": 0.007, "d": 0.674}, "core's_part_of_a_in_HSE06_MHz": -134, "axial_b_MHz": {"HSE06": -35.6, "DD-PBE0": -37.6, "r²SCAN": -29.4, "PBEsol": -21.2}, "principal_values_in_HSE06_MHz": [-130, -26.4, -19.5], "axis_of_b_in_HSE06": "0.00 1.00 0.00", "quadrupole_coupling_eQVzz/h_MHz": {"HSE06": 6.82, "DD-PBE0": 7.57, "r²SCAN": 5.06, "PBEsol": 2.57}, "η_in_HSE06": 0.63}, {"nucleus": "²⁷Al", "count": 1, "role": "the defect's own", "place_Å": "-1.07 0.00 1.07", "from_the_nearest_atom_with_the_most_spin_Å": 3.02, "neighbours": "6 O at 1.93 to 1.99 Å", "spin_on_each_atom": {"HSE06": 0.01, "DD-PBE0": 0.008, "r²SCAN": 0.013, "PBEsol": 0.015}, "spin_in_its_sphere_in_HSE06": {"s": 0.007, "d": 0.001}, "isotropic_a_MHz": {"HSE06": 66.3, "DD-PBE0": 49.7, "r²SCAN": 87.7, "PBEsol": 116}, "axial_b_MHz": {"HSE06": 0.55, "DD-PBE0": 0.59, "r²SCAN": 0.43, "PBEsol": 0.34}, "principal_values_in_HSE06_MHz": [67.5, 66.1, 65.4], "axis_of_b_in_HSE06": "0.71 0.00 -0.71", "quadrupole_coupling_eQVzz/h_MHz": {"HSE06": 2.39, "DD-PBE0": 2.44, "r²SCAN": 2.19, "PBEsol": 1.95}, "η_in_HSE06": 0.3}, {"nucleus": "¹⁷O", "count": 2, "place_Å": "3.27 0.00 -1.10", "from_the_nearest_atom_with_the_most_spin_Å": 2.2, "neighbours": "5 Mg at 2.03 to 2.12 Å and 1 Sc at 2.20 Å", "spin_on_each_atom": {"HSE06": 0.043, "DD-PBE0": 0.043, "r²SCAN": 0.039, "PBEsol": 0.03}, "spin_in_its_sphere_in_HSE06": {"s": 0.001, "p": 0.013}, "isotropic_a_MHz": {"HSE06": -9.85, "DD-PBE0": -6.49, "r²SCAN": -21.0, "PBEsol": -26.8}, "core's_part_of_a_in_HSE06_MHz": 2.34, "axial_b_MHz": {"HSE06": -4.62, "DD-PBE0": -4.76, "r²SCAN": -4.03, "PBEsol": -2.92}, "principal_values_in_HSE06_MHz": [-19.1, -5.33, -5.13], "axis_of_b_in_HSE06": "-0.14 0.00 0.99", "quadrupole_coupling_eQVzz/h_MHz": {"HSE06": -0.61, "DD-PBE0": -0.65, "r²SCAN": -0.52, "PBEsol": -0.27}, "η_in_HSE06": 0.24}, {"nucleus": "¹⁷O", "count": 2, "place_Å": "0.86 0.00 1.12", "from_the_nearest_atom_with_the_most_spin_Å": 2.2, "neighbours": "1 Al at 1.93 Å, 4 Mg at 2.05 to 2.35 Å and 1 Sc at 2.20 Å", "spin_on_each_atom": {"HSE06": 0.035, "DD-PBE0": 0.035, "r²SCAN": 0.033, "PBEsol": 0.025}, "spin_in_its_sphere_in_HSE06": {"s": 0.001, "p": 0.006}, "isotropic_a_MHz": {"HSE06": -12.3, "DD-PBE0": -7.48, "r²SCAN": -24.7, "PBEsol": -33.6}, "core's_part_of_a_in_HSE06_MHz": 1.02, "axial_b_MHz": {"HSE06": -3.08, "DD-PBE0": -3.2, "r²SCAN": -2.67, "PBEsol": -1.92}, "principal_values_in_HSE06_MHz": [-18.5, -9.25, -9.23], "axis_of_b_in_HSE06": "1.00 0.00 0.09", "quadrupole_coupling_eQVzz/h_MHz": {"HSE06": -1.33, "DD-PBE0": -1.36, "r²SCAN": -1.32, "PBEsol": -1.22}, "η_in_HSE06": 0.76}, {"nucleus": "¹⁷O", "count": 4, "place_Å": "-1.02 2.08 -3.16", "from_the_nearest_atom_with_the_most_spin_Å": 3.62, "neighbours": "6 Mg at 2.08 to 2.13 Å", "spin_on_each_atom": {"HSE06": 0.004, "DD-PBE0": 0.003, "r²SCAN": 0.005, "PBEsol": 0.006}, "spin_in_its_sphere_in_HSE06": {"s": 0.001, "p": 0.001}, "isotropic_a_MHz": {"HSE06": -7.23, "DD-PBE0": -4.28, "r²SCAN": -13.2, "PBEsol": -24.1}, "core's_part_of_a_in_HSE06_MHz": 0.01, "axial_b_MHz": {"HSE06": -0.41, "DD-PBE0": -0.42, "r²SCAN": -0.39, "PBEsol": -0.23}, "principal_values_in_HSE06_MHz": [-8.04, -6.86, -6.79], "axis_of_b_in_HSE06": "0.55 -0.50 0.67", "quadrupole_coupling_eQVzz/h_MHz": {"HSE06": -0.3, "DD-PBE0": -0.3, "r²SCAN": -0.32, "PBEsol": -0.35}, "η_in_HSE06": 0.59}, {"nucleus": "¹⁷O", "count": 2, "place_Å": "-1.06 0.00 3.03", "from_the_nearest_atom_with_the_most_spin_Å": 4.62, "neighbours": "1 Al at 1.96 Å and 5 Mg at 2.10 to 2.23 Å", "spin_on_each_atom": {"HSE06": 0.002, "DD-PBE0": 0.002, "r²SCAN": 0.003, "PBEsol": 0.005}, "spin_in_its_sphere_in_HSE06": {"s": 0.001, "p": 0.001}, "isotropic_a_MHz": {"HSE06": -6.22, "DD-PBE0": -3.54, "r²SCAN": -12.7, "PBEsol": -23.2}, "core's_part_of_a_in_HSE06_MHz": -0.02, "axial_b_MHz": {"HSE06": -0.24, "DD-PBE0": -0.25, "r²SCAN": -0.2, "PBEsol": -0.14}, "principal_values_in_HSE06_MHz": [-6.7, -5.98, -5.97], "axis_of_b_in_HSE06": "-0.46 0.00 0.89", "quadrupole_coupling_eQVzz/h_MHz": {"HSE06": -1.61, "DD-PBE0": -1.62, "r²SCAN": -1.58, "PBEsol": -1.53}, "η_in_HSE06": 0.21}, {"nucleus": "¹⁷O", "count": 2, "place_Å": "5.30 0.00 -3.19", "from_the_nearest_atom_with_the_most_spin_Å": 4.73, "neighbours": "6 Mg at 2.07 to 2.11 Å", "spin_on_each_atom": {"HSE06": 0.002, "DD-PBE0": 0.001, "r²SCAN": 0.003, "PBEsol": 0.004}, "spin_in_its_sphere_in_HSE06": {"s": 0.001}, "isotropic_a_MHz": {"HSE06": -4.96, "DD-PBE0": -2.91, "r²SCAN": -10.0, "PBEsol": -18.4}, "core's_part_of_a_in_HSE06_MHz": -0.01, "axial_b_MHz": {"HSE06": -0.2, "DD-PBE0": -0.21, "r²SCAN": -0.18, "PBEsol": -0.12}, "principal_values_in_HSE06_MHz": [-5.36, -4.78, -4.73], "axis_of_b_in_HSE06": "0.82 0.00 -0.57", "quadrupole_coupling_eQVzz/h_MHz": {"HSE06": 0.26, "DD-PBE0": 0.27, "r²SCAN": 0.24, "PBEsol": 0.17}, "η_in_HSE06": 0.07}, {"nucleus": "²⁵Mg", "count": 2, "place_Å": "3.21 0.00 1.01", "from_the_nearest_atom_with_the_most_spin_Å": 2.99, "neighbours": "6 O at 2.08 to 2.35 Å", "spin_on_each_atom": {"HSE06": 0.024, "DD-PBE0": 0.022, "r²SCAN": 0.024, "PBEsol": 0.024}, "spin_in_its_sphere_in_HSE06": {"s": 0.002, "p": 0.002, "d": 0.002}, "isotropic_a_MHz": {"HSE06": -3.55, "DD-PBE0": -1.98, "r²SCAN": -5.73, "PBEsol": -9.7}, "axial_b_MHz": {"HSE06": -0.47, "DD-PBE0": -0.45, "r²SCAN": -0.46, "PBEsol": -0.33}, "principal_values_in_HSE06_MHz": [-4.5, -3.07, -3.07], "axis_of_b_in_HSE06": "0.86 0.00 0.52", "quadrupole_coupling_eQVzz/h_MHz": {"HSE06": 5.77, "DD-PBE0": 5.83, "r²SCAN": 5.9, "PBEsol": 5.64}, "η_in_HSE06": 0.35}], "agreement_between_methods": {"about": "Each is against HSE06. The overlap is 1 − Σ|s − s′|/Σ(|s| + |s′|) over all atoms, and is 1 where their spins are the same. The counts and the mean are over the shells above that have a principal value of 5 MHz or more in HSE06, and the mean is of the changes' sizes, in the principal value whose axis lies nearest to that of HSE06's largest.", "DD-PBE0": {"overlap_of_the_atoms'_spins": 0.96, "shells_with_the_same_sign_of_a": "7 of 7", "same_strongest_shell": true, "mean_change_in_the_largest_principal_value_percent": 29}, "r²SCAN": {"overlap_of_the_atoms'_spins": 0.9, "shells_with_the_same_sign_of_a": "6 of 7", "same_strongest_shell": false, "mean_change_in_the_largest_principal_value_percent": 67}, "PBEsol": {"overlap_of_the_atoms'_spins": 0.67, "shells_with_the_same_sign_of_a": "6 of 7", "same_strongest_shell": false, "mean_change_in_the_largest_principal_value_percent": 149}}, "host_crystal": {"space_group": "Fm-3m", "primitive_cell_Å": ["2.1019 -2.1019 0.0000", "-2.1019 0.0000 -2.1019", "2.1019 2.1019 0.0000"], "supercell_matrix": [[1, 4, 5], [-1, -2, 3], [3, -2, -1]], "nearest_image_Å": 12.6}, "run_times": ["a rough start in PBEsol or PBEsol+U, an HSE06 relaxation, and the couplings in HSE06 and then in the three other methods, in VASP (160 atoms): 5,238 s on 16 vCPUs (AMD EPYC)."]}